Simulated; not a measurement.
{"formula": "Cs3Sb2I9", "space_group": "P6_3/mmc", "property": "phonon spectrum", "method": {"name": "harmonic phonons by finite displacements in r²SCAN+rVV10", "program": "The DFT code for the forces and phonopy 4.13 for the interpolation, with our own scripts for the force constants and sums", "known_error": "In our tests of r²SCAN on insulators without moments, the highest optical frequency at Γ, without any longitudinal shift, was typically 1.3% from the measured one (91 crystals) and the entropy at 298 K 1.2% (62), with nine in ten within about 6 and 4%, but one soft polar mode was 30% too low."}, "notes": ["The force constants are from frozen waves at 4 distinct wavevectors, on a superlattice that is at least 16 Å across.", "The LO–TO splitting is from Born charges and ε∞ found by perturbation theory with r²SCAN.", "The optical frequencies at Γ are without the shift of the longitudinal modes.", "The sums over the modes are given whether or not the crystal survives to each temperature, and leave out anharmonicity and thermal expansion.", "An instability between the calculated wavevectors could be missed, as could a weak one to a uniform strain.", "The Debye temperature is that of a Debye spectrum with the same mean frequency, and can lie far from the usual one, which rests on the sound waves.", "The dispersion's lines are in the reciprocal axes of the conventional cell, and run from Γ up to the wave that doubles the primitive cell. A point with * is interpolated, which is least sure for the lowest branches, and can make a real mode imaginary. At ζ = 0 the longitudinal modes have their shift for that direction.", "The values leave out spin–orbit coupling.", "The remaining notes are on the crystal's structure and ground state.", "The gap of a halide in r²SCAN+rVV10 is typically 25 to 35% too narrow, by our tests.", "With spin–orbit coupling a gap in r²SCAN+rVV10 is usually too narrow, so it needn't be nearer the real one than the gap without."], "caution": "Some of these results are doubtful; see the notes after them.", "structure": {"cell": {"a": 8.324, "c": 20.872}, "sites": [["Cs", "2b", 0, 0, 0.25], ["Cs", "4f", "1/3", "2/3", 0.0791], ["Sb", "4f", "1/3", "2/3", 0.6559], ["I", "6h", 0.493, 0.986, 0.25], ["I", "12k", 0.1646, 0.3292, 0.5813]], "relaxed_in": "r²SCAN+rVV10", "starting_structure": "a calculated one from the Materials Project"}, "values": {"has_imaginary_modes": null, "highest_frequency_cm-1": 174, "optical_frequencies_at_gamma_cm-1": [10, 10, 11, 12, 12, 15, 15, 22, 24, 24, 26, 28, 29, 29, 31, 35, 35, 35, 35, 35, 35, 35, 36, 38, 38, 38, 38, 38, 38, 39, 39, 39, 40, 40, 42, 47, 47, 47, 47, 50, 55, 56, 56, 57, 57, 60, 60, 60, 60, 62, 62, 62, 62, 64, 66, 68, 68, 69, 72, 72, 72, 92, 99, 99, 101, 101, 104, 114, 115, 132, 132, 141, 141, 142, 148, 148, 156, 156, 166, 173, 173], "highest_longitudinal_frequency_at_gamma_cm-1": 174, "frequencies_at_zone_boundary_cm-1": {"A": [5, 5, 5, 5, 14, 14, 14, 14, 16, 16, 18, 18, 27, 27, 27, 27, 31, 31, 32, 32, 35, 35, 35, 35, 35, 35, 38, 38, 38, 38, 39, 39, 39, 39, 41, 41, 45, 45, 47, 47, 47, 47, 52, 52, 58, 58, 58, 58, 59, 59, 59, 59, 62, 62, 62, 62, 65, 65, 70, 70, 70, 70, 70, 70, 100, 100, 100, 100, 102, 102, 115, 115, 135, 135, 135, 135, 153, 153, 153, 153, 166, 166, 173, 173], "M": [15, 16, 19, 20, 25, 25, 26, 27, 28, 28, 30, 31, 31, 32, 32, 32, 33, 34, 34, 36, 36, 36, 36, 37, 37, 38, 38, 40, 40, 40, 41, 41, 41, 42, 45, 46, 47, 47, 48, 48, 50, 50, 50, 51, 52, 53, 54, 56, 56, 56, 57, 58, 58, 59, 60, 61, 62, 64, 65, 66, 68, 70, 71, 74, 87, 89, 100, 101, 102, 104, 111, 113, 132, 132, 136, 138, 139, 148, 153, 155, 155, 156, 163, 174], "L": [17, 17, 20, 20, 23, 23, 26, 26, 28, 28, 30, 30, 32, 32, 33, 33, 34, 34, 35, 35, 36, 36, 36, 36, 37, 37, 38, 38, 39, 39, 42, 42, 44, 44, 45, 45, 46, 46, 46, 46, 50, 50, 51, 51, 52, 52, 55, 55, 56, 56, 58, 58, 58, 58, 60, 60, 63, 63, 65, 65, 69, 69, 73, 73, 88, 88, 100, 100, 103, 103, 112, 112, 134, 134, 134, 134, 144, 144, 151, 151, 156, 156, 170, 170]}, "dispersion_cm-1": {"(ζ, 0, 0)": {"ζ = 0": [0, 0, 0, 10, 10, 11, 12, 12, 15, 15, 22, 24, 24, 26, 28, 29, 29, 31, 35, 35, 35, 35, 35, 35, 35, 36, 38, 38, 38, 38, 38, 39, 39, 39, 40, 40, 42, 47, 47, 47, 47, 48, 50, 55, 56, 56, 57, 57, 60, 60, 60, 60, 62, 62, 62, 62, 64, 66, 68, 68, 69, 72, 72, 72, 92, 99, 99, 101, 102, 104, 114, 115, 132, 132, 141, 141, 142, 148, 148, 156, 166, 173, 173, 174], "ζ = 1/4*": [8, 12, 13, 18, 19, 20, 22, 23, 24, 24, 25, 28, 28, 29, 30, 30, 31, 32, 33, 34, 35, 35, 35, 36, 36, 37, 37, 37, 37, 38, 39, 39, 39, 39, 41, 44, 45, 45, 47, 48, 49, 50, 50, 51, 53, 56, 56, 57, 58, 58, 60, 60, 60, 61, 61, 62, 64, 64, 66, 67, 68, 70, 71, 74, 89, 97, 99, 101, 103, 104, 112, 113, 132, 132, 139, 139, 141, 148, 155, 155, 159, 164, 167, 174], "ζ = 1/2": [15, 16, 19, 20, 25, 25, 26, 27, 28, 28, 30, 31, 31, 32, 32, 32, 33, 34, 34, 36, 36, 36, 36, 37, 37, 38, 38, 40, 40, 40, 41, 41, 41, 42, 45, 46, 47, 47, 48, 48, 50, 50, 50, 51, 52, 53, 54, 56, 56, 56, 57, 58, 58, 59, 60, 61, 62, 64, 65, 66, 68, 70, 71, 74, 87, 89, 100, 101, 102, 104, 111, 113, 132, 132, 136, 138, 139, 148, 153, 155, 155, 156, 163, 174]}, "(ζ, ζ, 0)": {"ζ = 0": [0, 0, 0, 10, 10, 11, 12, 12, 15, 15, 22, 24, 24, 26, 28, 29, 29, 31, 35, 35, 35, 35, 35, 35, 35, 36, 38, 38, 38, 38, 38, 39, 39, 39, 40, 40, 42, 47, 47, 47, 47, 48, 50, 55, 56, 56, 57, 57, 60, 60, 60, 60, 62, 62, 62, 62, 64, 66, 68, 68, 69, 72, 72, 72, 92, 99, 99, 101, 102, 104, 114, 115, 132, 132, 141, 141, 142, 148, 148, 156, 166, 173, 173, 174], "ζ = 1/3*": [22, 22, 23, 25, 25, 27, 28, 28, 28, 29, 29, 30, 32, 32, 33, 33, 33, 34, 34, 34, 36, 36, 36, 37, 37, 39, 39, 39, 41, 41, 41, 42, 42, 43, 43, 43, 44, 47, 47, 50, 50, 50, 50, 50, 53, 54, 56, 57, 57, 57, 59, 59, 60, 60, 60, 60, 61, 61, 62, 62, 67, 72, 74, 74, 86, 86, 99, 101, 103, 103, 109, 109, 132, 132, 137, 138, 138, 152, 155, 155, 156, 158, 158, 168], "ζ = 1/2": [15, 16, 19, 20, 25, 25, 26, 27, 28, 28, 30, 31, 31, 32, 32, 32, 33, 34, 34, 36, 36, 36, 36, 37, 37, 38, 38, 40, 40, 40, 41, 41, 41, 42, 45, 46, 47, 47, 48, 48, 50, 50, 50, 51, 52, 53, 54, 56, 56, 56, 57, 58, 58, 59, 60, 61, 62, 64, 65, 66, 68, 70, 71, 74, 87, 89, 100, 101, 102, 104, 111, 113, 132, 132, 136, 138, 139, 148, 153, 155, 155, 156, 163, 174]}, "(0, 0, ζ)": {"ζ = 0": [0, 0, 0, 10, 10, 11, 12, 12, 15, 15, 22, 24, 24, 26, 28, 29, 29, 31, 35, 35, 35, 35, 35, 35, 35, 36, 38, 38, 38, 38, 38, 39, 39, 39, 40, 40, 42, 47, 47, 47, 47, 47, 50, 55, 56, 56, 57, 57, 60, 60, 60, 60, 62, 62, 62, 62, 64, 66, 68, 68, 69, 72, 72, 72, 99, 99, 101, 101, 101, 104, 114, 115, 132, 132, 141, 141, 148, 148, 156, 156, 166, 166, 173, 173], "ζ = 1/4*": [1, 1, 8, 8, 9, 12, 13, 13, 15, 15, 19, 25, 25, 25, 28, 29, 29, 31, 32, 34, 35, 35, 35, 35, 35, 35, 38, 38, 38, 38, 39, 39, 40, 40, 40, 42, 42, 46, 47, 47, 47, 47, 50, 54, 57, 57, 58, 58, 59, 59, 60, 60, 62, 62, 62, 62, 64, 66, 69, 69, 70, 71, 71, 71, 100, 100, 100, 100, 102, 103, 114, 115, 133, 133, 138, 138, 150, 150, 156, 156, 166, 166, 173, 173], "ζ = 1/2": [5, 5, 5, 5, 14, 14, 14, 14, 16, 16, 18, 18, 27, 27, 27, 27, 31, 31, 32, 32, 35, 35, 35, 35, 35, 35, 38, 38, 38, 38, 39, 39, 39, 39, 41, 41, 45, 45, 47, 47, 47, 47, 52, 52, 58, 58, 58, 58, 59, 59, 59, 59, 62, 62, 62, 62, 65, 65, 70, 70, 70, 70, 70, 70, 100, 100, 100, 100, 102, 102, 115, 115, 135, 135, 135, 135, 153, 153, 153, 153, 166, 166, 173, 173]}}, "density_of_states": {"bin_width_cm-1": 10, "percent_of_modes": [0, 5, 10, 22, 13, 14, 10, 3, 1, 2, 4, 2, 0, 5, 2, 4, 2, 1]}, "mean_frequency_cm-1": 64, "mean_frequency_by_element_cm-1": {"Cs": 36, "Sb": 110, "I": 63}, "debye_temperature_of_the_mean_frequency_K": 123, "widest_gap_cm-1": 16, "branch_groups": [{"branches": 64, "range_cm-1": [0, 74], "kinetic_energy_percent": {"I": 65, "Cs": 28}}, {"branches": 8, "range_cm-1": [86, 115], "kinetic_energy_percent": {"I": 84, "Sb": 16}}, {"branches": 12, "range_cm-1": [131, 174], "kinetic_energy_percent": {"Sb": 54, "I": 45}}], "zero_point_energy_meV_per_atom": 11.9, "vibrational_free_energy_meV_per_atom": {"50 K": 8, "100 K": -6, "200 K": -49, "298 K": -105, "600 K": -321, "1000 K": -667}, "vibrational_entropy_J_per_K_mol_atoms": {"50 K": 18.4, "100 K": 33.0, "200 K": 49.4, "298 K": 59.2, "600 K": 76.6, "1000 K": 89.3}, "isochoric_heat_capacity_J_per_K_mol_atoms": {"50 K": 18.7, "100 K": 22.8, "200 K": 24.3, "298 K": 24.7, "600 K": 24.9, "1000 K": 24.9}, "isochoric_specific_heat_at_298_K_J_per_g_K": 0.194, "mean_on_site_force_constant_N_per_m": {"Cs": 11, "Sb": 104, "I": 40}, "rms_displacement_along_one_axis_at_298_K_Å": null, "rms_displacement_along_one_axis_at_0_K_Å": null, "rms_displacement_by_axis_at_298_K_Å": null}, "measured": ["Measured on Cs3Sb2I9 (layered polymorph, P-3m1): highest zone-centre phonon 166.3 cm⁻¹ (powder, 300 K, Raman spectroscopy)."], "ground_state": {"method": "r²SCAN+rVV10", "program": "dft", "energy_above_hull_meV_per_atom": 0, "magnetic_order": "none"}, "notes_on_the_results": {"notes": ["The mode of 5 cm⁻¹ at A is within the calculation's noise of zero, and so might be imaginary.", "The zone's boundary is listed only where a wave doubles the cell. The softest mode there has 70% of its kinetic energy on I, 19% on Cs and 10% on Sb, and moves the atoms mostly perpendicular to c.", "A mode at Γ or on the zone's boundary is too soft, beside the calculation's noise, to be sure of its frequency or that it's real, so the displacements are unsettled and may be far off, and the sums at 50 to 200 K are less sure than the rest.", "The remaining notes are on the crystal's structure and ground state.", "The ground state's band edges weren't searched for again with spin–orbit coupling, so its gap with that may be too wide."]}, "run_times": {"this_property": ["r²SCAN+rVV10 single point, 45 runs: from 21 s (28 atoms, 32 k-points) to 3.5 min (56 atoms, 16 k-points) on 16 vCPUs, summing to 75 min.", "r²SCAN DFPT permittivity and Born charges with their ground state (28 atoms, 32 k-points, further k-points of its own for the field's response): 2.7 min on 16 vCPUs (Intel Xeon).", "phonopy, phonon spectrum and thermal properties from given force constants (28 atoms): 3 s on 4 vCPUs (AMD EPYC).", "phonopy, phonon density of states from given force constants (28 atoms): 2 s on 4 vCPUs (AMD EPYC).", "phonopy, phonon dispersion from given force constants (28 atoms): 2 s on 4 vCPUs (AMD EPYC).", "Together these used 21 vCPU-hours."]}}